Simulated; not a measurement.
{"material": "amorphous Al₀.₈Si₀.₂O₁.₁₆N₀.₂₉ on GaN", "family": "amorphous insulators on GaN and silicon carbide", "design": {"channel": "GaN", "host": "Al", "guest": "Si", "share": 0.2, "nitrogen": 0.2}, "what": "one periodic stack of amorphous Al₀.₈Si₀.₂O₁.₁₆N₀.₂₉ and GaN(0001), with two interfaces", "formula": "Al44Ga120H18N138O70Si11", "method": "Quenched from the melt with the learned potential PET-MAD, and partly relaxed in r²SCAN with the channel's inner planes held. The barriers use this stack's line-up, HSE06 edges for the channel, and dielectric-dependent PBE0 edges for the vibrating glass. The channel is two mirrored halves, whose backs are capped with hydrogen and face each other across a gap.", "check_against_measurements": {"summary": "Barriers for holes were compared with 18 photoemission values from three groups, mostly of simple oxides on GaN. A change of insulator within one group's values was 0.63 eV off, against 1.03 eV for predicting no change, but among the metal oxides alone it was hardly better than predicting no change. Barriers for electrons failed the same check (1.6 eV off, no better than no change), and oxynitrides, the interface's own dipole and the other properties are unchecked.", "properties": {"barrier for holes": {"bar": "missed, with an error in a change of 0.63 eV, where 0.5 was allowed and predicting no change gives 1.03", "least_change_taken_as_resolved": "0.65 eV"}}, "failed": {"barrier for electrons": "an error in a change of 1.63 eV, against a bar of 0.50 and 1.60 for predicting no change"}}, "known_limit": "Against 12 measured cases on GaN and SiC, ten of this method's conduction edges were within about 0.8 eV, as often high as low. MgO's was about 3 eV too low, and that of an oxide of Al and Ti 1.5 eV too high. So a change in the barrier for electrons between insulators was no better than predicting none.", "caveats": ["By our own rule, a cell is partly crystallised if its cations' strongest Bragg peak is over half a perfect crystal's. Glassy ones have 0.15 to 0.4 of it, and some lie between.", "The hybrid's gaps of these glasses can miss those of real films by about 2 eV either way. Silica's is 9.9 eV against a measured 8.9 (Afanas'ev and Stesmans, 2000), and MgO's barriers on GaN are 2.3 eV for holes and 0.1 for electrons, against a measured 1.2 and 2.8 (Supardan and colleagues, 2019)."], "against_photoemission": "This very pair wasn't compared. In the check's Al₂O₃ on GaN, the insulator's conduction edge over the channel's valence edge is 0.13 eV above the median of 3 series of measurements (whose values span 0.8 eV), and the barrier for holes is within 0.1 eV of the median of 2 series of measurements (whose values span 0.8 eV). Nitrogen moves the valence edge, and this design may miss by another amount.", "quench_ps": 13.8, "partly_crystallised": false, "strongest_bragg_peak_of_the_cations": 0.224, "barriers_ev": {"electrons": 2.943, "holes": 0.363}, "r2scan_gap_at_one_k_point_ev": 0.103, "largest_force_left_ev_angstrom": 0.096, "structure_from_learned_potential": {"lattice_angstrom": [[9.567, 5.524, 0.0], [-9.567, 5.524, 0.0], [0.0, 0.0, 47.135]], "sites_fractional": [["Ga", 0.0019, 0.4993, 0.5916], ["Ga", 0.1723, 0.8387, 0.5904], ["Ga", 0.0058, 0.999, 0.5945], ["Ga", 0.1771, 0.3351, 0.5963], ["Ga", 0.3299, 0.6618, 0.5926], ["Ga", 0.3445, 0.1704, 0.5951], ["Ga", 0.5089, 0.5113, 0.5992], ["Ga", 0.6754, 0.8406, 0.5969], ["Ga", 0.5084, 0.002, 0.5964], ["Ga", 0.6722, 0.3345, 0.593], ["Ga", 0.8328, 0.6626, 0.5996], ["Ga", 0.8482, 0.1726, 0.5968], ["N", 0.1673, 0.6684, 0.5797], ["N", 0.3449, 0.0048, 0.5808], ["N", 0.1743, 0.1658, 0.5815], ["N", 0.3413, 0.5009, 0.5814], ["N", 0.5015, 0.8327, 0.5831], ["N", 0.5076, 0.3421, 0.5826], ["N", 0.6734, 0.6726, 0.5834], ["N", 0.8418, 0.0049, 0.5819], ["N", 0.676, 0.1672, 0.5824], ["N", 0.8353, 0.5016, 0.5808], ["N", 0.9974, 0.8274, 0.5817], ["N", 0.0109, 0.3373, 0.5812], ["Ga", 0.1667, 0.6665, 0.5387], ["Ga", 0.3359, 0.0019, 0.5395], ["Ga", 0.1674, 0.1664, 0.5403], ["Ga", 0.3346, 0.499, 0.5403], ["Ga", 0.5008, 0.8337, 0.5407], ["Ga", 0.5005, 0.3355, 0.5406], ["Ga", 0.6674, 0.667, 0.5415], ["Ga", 0.8343, 0.0007, 0.5405], ["Ga", 0.6683, 0.1664, 0.5404], ["Ga", 0.8332, 0.5013, 0.5397], ["Ga", 0.9976, 0.8316, 0.5402], ["Ga", 0.0015, 0.333, 0.54], ["N", 0.0, 0.5, 0.5266], ["N", 0.1667, 0.8333, 0.5266], ["N", 0.0, 0.0, 0.5266], ["N", 0.1667, 0.3333, 0.5266], ["N", 0.3333, 0.6667, 0.5266], ["N", 0.3333, 0.1667, 0.5266], ["N", 0.5, 0.5, 0.5266], ["N", 0.6667, 0.8333, 0.5266], ["N", 0.5, 0.0, 0.5266], ["N", 0.6667, 0.3333, 0.5266], ["N", 0.8333, 0.6667, 0.5266], ["N", 0.8333, 0.1667, 0.5266], ["Ga", 0.0, 0.5, 0.4851], ["Ga", 0.1667, 0.8333, 0.4851], ["Ga", 0.0, 0.0, 0.4851], ["Ga", 0.1667, 0.3333, 0.4851], ["Ga", 0.3333, 0.6667, 0.4851], ["Ga", 0.3333, 0.1667, 0.4851], ["Ga", 0.5, 0.5, 0.4851], ["Ga", 0.6667, 0.8333, 0.4851], ["Ga", 0.5, 0.0, 0.4851], ["Ga", 0.6667, 0.3333, 0.4851], ["Ga", 0.8333, 0.6667, 0.4851], ["Ga", 0.8333, 0.1667, 0.4851], ["N", 0.1667, 0.6667, 0.4715], ["N", 0.3333, 1.0, 0.4715], ["N", 0.1667, 0.1667, 0.4715], ["N", 0.3333, 0.5, 0.4715], ["N", 0.5, 0.8333, 0.4715], ["N", 0.5, 0.3333, 0.4715], ["N", 0.6667, 0.6667, 0.4715], ["N", 0.8333, 1.0, 0.4715], ["N", 0.6667, 0.1667, 0.4715], ["N", 0.8333, 0.5, 0.4715], ["N", 0.0, 0.8333, 0.4715], ["N", 1.0, 0.3333, 0.4715], ["Ga", 0.1667, 0.6667, 0.43], ["Ga", 0.3333, 1.0, 0.43], ["Ga", 0.1667, 0.1667, 0.43], ["Ga", 0.3333, 0.5, 0.43], ["Ga", 0.5, 0.8333, 0.43], ["Ga", 0.5, 0.3333, 0.43], ["Ga", 0.6667, 0.6667, 0.43], ["Ga", 0.8333, 1.0, 0.43], ["Ga", 0.6667, 0.1667, 0.43], ["Ga", 0.8333, 0.5, 0.43], ["Ga", 0.0, 0.8333, 0.43], ["Ga", 1.0, 0.3333, 0.43], ["N", 0.0, 0.5, 0.4164], ["N", 0.1667, 0.8333, 0.4164], ["N", 0.0, 0.0, 0.4164], ["N", 0.1667, 0.3333, 0.4164], ["N", 0.3333, 0.6667, 0.4164], ["N", 0.3333, 0.1667, 0.4164], ["N", 0.5, 0.5, 0.4164], ["N", 0.6667, 0.8333, 0.4164], ["N", 0.5, 0.0, 0.4164], ["N", 0.6667, 0.3333, 0.4164], ["N", 0.8333, 0.6667, 0.4164], ["N", 0.8333, 0.1667, 0.4164], ["Ga", 0.0, 0.5, 0.3749], ["Ga", 0.1667, 0.8333, 0.3749], ["Ga", 0.0, 0.0, 0.3749], ["Ga", 0.1667, 0.3333, 0.3749], ["Ga", 0.3333, 0.6667, 0.3749], ["Ga", 0.3333, 0.1667, 0.3749], ["Ga", 0.5, 0.5, 0.3749], ["Ga", 0.6667, 0.8333, 0.3749], ["Ga", 0.5, 0.0, 0.3749], ["Ga", 0.6667, 0.3333, 0.3749], ["Ga", 0.8333, 0.6667, 0.3749], ["Ga", 0.8333, 0.1667, 0.3749], ["N", 0.1667, 0.6667, 0.3613], ["N", 0.3333, 1.0, 0.3613], ["N", 0.1667, 0.1667, 0.3613], ["N", 0.3333, 0.5, 0.3613], ["N", 0.5, 0.8333, 0.3613], ["N", 0.5, 0.3333, 0.3613], ["N", 0.6667, 0.6667, 0.3613], ["N", 0.8333, 1.0, 0.3613], ["N", 0.6667, 0.1667, 0.3613], ["N", 0.8333, 0.5, 0.3613], ["N", 0.0, 0.8333, 0.3613], ["N", 1.0, 0.3333, 0.3613], ["H", 0.3333, 1.0, 0.3396], ["H", 0.1667, 0.1667, 0.3396], ["H", 0.3333, 0.5, 0.3396], ["H", 0.5, 0.8333, 0.3396], ["H", 0.6667, 0.6667, 0.3396], ["H", 0.6667, 0.1667, 0.3396], ["H", 0.8333, 0.5, 0.3396], ["H", 0.0, 0.8333, 0.3396], ["H", 1.0, 0.3333, 0.3396], ["Ga", 0.9971, 0.506, 0.0014], ["Ga", 0.1787, 0.8462, 0.9972], ["Ga", 0.9894, 0.9916, 0.9976], ["Ga", 0.1673, 0.336, 0.0078], ["Ga", 0.329, 0.669, 0.0011], ["Ga", 0.3318, 0.1685, 0.001], ["Ga", 0.4974, 0.5032, 0.0002], ["Ga", 0.6639, 0.8325, 0.0005], ["Ga", 0.5019, 0.0096, 0.9988], ["Ga", 0.6572, 0.3394, 0.9991], ["Ga", 0.8351, 0.6672, 0.0013], ["Ga", 0.8324, 0.1681, 0.0024], ["N", 0.1644, 0.6726, 0.0134], ["N", 0.3387, 0.0076, 0.0147], ["N", 0.1587, 0.1629, 0.0123], ["N", 0.3327, 0.5043, 0.0153], ["N", 0.4984, 0.8383, 0.0119], ["N", 0.4945, 0.3371, 0.0145], ["N", 0.6663, 0.6667, 0.0139], ["N", 0.829, 0.9993, 0.0145], ["N", 0.6676, 0.1761, 0.0131], ["N", 0.8285, 0.4988, 0.0139], ["N", 0.0051, 0.8349, 0.0125], ["N", 0.0005, 0.3389, 0.0137], ["Ga", 0.1666, 0.6686, 0.0549], ["Ga", 0.3341, 0.0002, 0.0553], ["Ga", 0.1655, 0.1635, 0.0554], ["Ga", 0.3355, 0.5022, 0.0565], ["Ga", 0.5005, 0.835, 0.0546], ["Ga", 0.4997, 0.3338, 0.0554], ["Ga", 0.6668, 0.6665, 0.0553], ["Ga", 0.8331, 0.9992, 0.0554], ["Ga", 0.6657, 0.1679, 0.0549], ["Ga", 0.8319, 0.4995, 0.0554], ["Ga", 0.0018, 0.8337, 0.0543], ["Ga", 0.9986, 0.3341, 0.0563], ["N", 0.0, 0.5, 0.0687], ["N", 0.1667, 0.8333, 0.0687], ["N", 0.0, 0.0, 0.0687], ["N", 0.1667, 0.3333, 0.0687], ["N", 0.3333, 0.6667, 0.0687], ["N", 0.3333, 0.1667, 0.0687], ["N", 0.5, 0.5, 0.0687], ["N", 0.6667, 0.8333, 0.0687], ["N", 0.5, 0.0, 0.0687], ["N", 0.6667, 0.3333, 0.0687], ["N", 0.8333, 0.6667, 0.0687], ["N", 0.8333, 0.1667, 0.0687], ["Ga", 0.0, 0.5, 0.1102], ["Ga", 0.1667, 0.8333, 0.1102], ["Ga", 0.0, 0.0, 0.1102], ["Ga", 0.1667, 0.3333, 0.1102], ["Ga", 0.3333, 0.6667, 0.1102], ["Ga", 0.3333, 0.1667, 0.1102], ["Ga", 0.5, 0.5, 0.1102], ["Ga", 0.6667, 0.8333, 0.1102], ["Ga", 0.5, 0.0, 0.1102], ["Ga", 0.6667, 0.3333, 0.1102], ["Ga", 0.8333, 0.6667, 0.1102], ["Ga", 0.8333, 0.1667, 0.1102], ["N", 0.1667, 0.6667, 0.1238], ["N", 0.3333, 1.0, 0.1238], ["N", 0.1667, 0.1667, 0.1238], ["N", 0.3333, 0.5, 0.1238], ["N", 0.5, 0.8333, 0.1238], ["N", 0.5, 0.3333, 0.1238], ["N", 0.6667, 0.6667, 0.1238], ["N", 0.8333, 1.0, 0.1238], ["N", 0.6667, 0.1667, 0.1238], ["N", 0.8333, 0.5, 0.1238], ["N", 0.0, 0.8333, 0.1238], ["N", 1.0, 0.3333, 0.1238], ["Ga", 0.1667, 0.6667, 0.1653], ["Ga", 0.3333, 1.0, 0.1653], ["Ga", 0.1667, 0.1667, 0.1653], ["Ga", 0.3333, 0.5, 0.1653], ["Ga", 0.5, 0.8333, 0.1653], ["Ga", 0.5, 0.3333, 0.1653], ["Ga", 0.6667, 0.6667, 0.1653], ["Ga", 0.8333, 1.0, 0.1653], ["Ga", 0.6667, 0.1667, 0.1653], ["Ga", 0.8333, 0.5, 0.1653], ["Ga", 0.0, 0.8333, 0.1653], ["Ga", 1.0, 0.3333, 0.1653], ["N", 0.0, 0.5, 0.1789], ["N", 0.1667, 0.8333, 0.1789], ["N", 0.0, 0.0, 0.1789], ["N", 0.1667, 0.3333, 0.1789], ["N", 0.3333, 0.6667, 0.1789], ["N", 0.3333, 0.1667, 0.1789], ["N", 0.5, 0.5, 0.1789], ["N", 0.6667, 0.8333, 0.1789], ["N", 0.5, 0.0, 0.1789], ["N", 0.6667, 0.3333, 0.1789], ["N", 0.8333, 0.6667, 0.1789], ["N", 0.8333, 0.1667, 0.1789], ["Ga", 0.0, 0.5, 0.2204], ["Ga", 0.1667, 0.8333, 0.2204], ["Ga", 0.0, 0.0, 0.2204], ["Ga", 0.1667, 0.3333, 0.2204], ["Ga", 0.3333, 0.6667, 0.2204], ["Ga", 0.3333, 0.1667, 0.2204], ["Ga", 0.5, 0.5, 0.2204], ["Ga", 0.6667, 0.8333, 0.2204], ["Ga", 0.5, 0.0, 0.2204], ["Ga", 0.6667, 0.3333, 0.2204], ["Ga", 0.8333, 0.6667, 0.2204], ["Ga", 0.8333, 0.1667, 0.2204], ["N", 0.1667, 0.6667, 0.234], ["N", 0.3333, 1.0, 0.234], ["N", 0.1667, 0.1667, 0.234], ["N", 0.3333, 0.5, 0.234], ["N", 0.5, 0.8333, 0.234], ["N", 0.5, 0.3333, 0.234], ["N", 0.6667, 0.6667, 0.234], ["N", 0.8333, 1.0, 0.234], ["N", 0.6667, 0.1667, 0.234], ["N", 0.8333, 0.5, 0.234], ["N", 0.0, 0.8333, 0.234], ["N", 1.0, 0.3333, 0.234], ["H", 0.3333, 1.0, 0.2556], ["H", 0.1667, 0.1667, 0.2556], ["H", 0.3333, 0.5, 0.2556], ["H", 0.5, 0.8333, 0.2556], ["H", 0.6667, 0.6667, 0.2556], ["H", 0.6667, 0.1667, 0.2556], ["H", 0.8333, 0.5, 0.2556], ["H", 0.0, 0.8333, 0.2556], ["H", 1.0, 0.3333, 0.2556], ["Al", 0.8146, 0.4814, 0.9427], ["O", 0.3818, 0.4226, 0.7404], ["N", 0.1733, 0.0322, 0.8254], ["O", 0.3021, 0.7297, 0.8675], ["O", 0.794, 0.8028, 0.6808], ["Al", 0.0855, 0.3246, 0.9036], ["N", 0.3157, 0.6714, 0.7759], ["O", 0.035, 0.978, 0.6328], ["N", 0.4839, 0.3972, 0.8634], ["O", 0.9392, 0.3187, 0.7721], ["Si", 0.1104, 0.0024, 0.8599], ["Al", 0.0146, 0.7712, 0.7544], ["Al", 0.4489, 0.0976, 0.7137], ["O", 0.7009, 0.9593, 0.8334], ["O", 0.6431, 0.78, 0.7871], ["N", 0.4932, 0.5184, 0.6406], ["O", 0.35, 0.9639, 0.6894], ["O", 0.6248, 0.4259, 0.818], ["Al", 0.8358, 0.3854, 0.8902], ["O", 0.2456, 0.1226, 0.8802], ["Al", 0.3766, 0.0401, 0.9424], ["N", 0.0682, 0.4682, 0.7278], ["O", 0.1781, 0.5179, 0.8317], ["O", 0.4426, 0.7155, 0.9177], ["O", 0.9011, 0.2052, 0.6345], ["O", 0.5762, 0.2199, 0.6868], ["O", 0.3752, 0.5496, 0.6921], ["Al", 0.6987, 0.1425, 0.9406], ["O", 0.0647, 0.3741, 0.678], ["O", 0.0912, 0.9329, 0.7728], ["Al", 0.7069, 0.0414, 0.7216], ["Si", 0.0397, 0.2539, 0.6535], ["O", 0.9744, 0.0203, 0.86], ["O", 0.6445, 0.3847, 0.9604], ["Al", 0.3335, 0.7819, 0.9018], ["N", 0.365, 0.1637, 0.6361], ["Si", 0.4358, 0.4497, 0.7056], ["N", 0.9167, 0.0089, 0.7959], ["O", 0.3638, 0.3885, 0.9174], ["Si", 0.3474, 0.8085, 0.7981], ["O", 0.8248, 0.6568, 0.9603], ["Al", 0.1997, 0.9949, 0.6463], ["O", 0.0276, 0.1731, 0.9202], ["O", 0.7859, 0.9535, 0.7377], ["O", 0.7788, 0.3096, 0.9252], ["Al", 0.6726, 0.6194, 0.6639], ["Al", 0.9884, 0.2094, 0.7878], ["Si", 0.6112, 0.8049, 0.8209], ["Al", 0.7332, 0.2894, 0.7091], ["N", 0.7883, 0.4197, 0.7374], ["O", 0.5569, 0.7137, 0.7315], ["O", 0.9843, 0.5219, 0.6316], ["Al", 0.355, 0.5299, 0.9369], ["O", 0.3857, 0.9605, 0.9061], ["Al", 0.8924, 0.0664, 0.9403], ["O", 0.6118, 0.521, 0.7637], ["O", 0.8365, 0.1612, 0.9637], ["Al", 0.1967, 0.653, 0.7452], ["N", 0.9281, 0.9444, 0.96], ["O", 0.2908, 0.6203, 0.9638], ["Al", 0.3546, 0.0812, 0.8119], ["N", 0.0292, 0.6188, 0.7659], ["Al", 0.5066, 0.6098, 0.7641], ["N", 0.1202, 0.6886, 0.6794], ["Al", 0.1521, 0.6781, 0.6431], ["Si", 0.804, 0.7862, 0.9488], ["O", 0.4424, 0.7523, 0.6643], ["Al", 0.5164, 0.3957, 0.7889], ["Si", 0.1764, 0.6609, 0.8452], ["O", 0.2097, 0.7624, 0.8187], ["O", 0.195, 0.8449, 0.63], ["O", 0.4041, 0.971, 0.794], ["O", 0.599, 0.1126, 0.7307], ["Al", 0.9543, 0.945, 0.6675], ["O", 0.1581, 0.702, 0.9154], ["Al", 0.2034, 0.1385, 0.7016], ["Al", 0.0326, 0.5119, 0.692], ["O", 0.0065, 0.1237, 0.6758], ["O", 0.1443, 0.8203, 0.7289], ["N", 0.6207, 0.5448, 0.7018], ["Al", 0.5337, 0.177, 0.6508], ["Si", 0.0858, 0.0352, 0.7957], ["O", 0.8786, 0.5535, 0.9077], ["Al", 0.3996, 0.1027, 0.8841], ["O", 0.1743, 0.4678, 0.9257], ["N", 0.4315, 0.5003, 0.8014], ["Al", 0.4539, 0.7417, 0.7033], ["N", 0.8377, 0.7456, 0.7445], ["Al", 0.3547, 0.3229, 0.6494], ["O", 0.0282, 0.6023, 0.8604], ["Al", 0.5406, 0.5217, 0.8351], ["Si", 0.8287, 0.4765, 0.647], ["Al", 0.7335, 0.7801, 0.7171], ["O", 0.3933, 0.219, 0.785], ["O", 0.2507, 0.8849, 0.9614], ["O", 0.6909, 0.3277, 0.6341], ["O", 0.7504, 0.7731, 0.9166], ["Al", 0.3658, 0.5754, 0.6537], ["O", 0.4512, 0.4783, 0.9623], ["Si", 0.9424, 0.4524, 0.7533], ["Al", 0.277, 0.2392, 0.7531], ["O", 0.1515, 0.2037, 0.7823], ["Al", 0.8798, 0.0416, 0.8333], ["O", 0.078, 0.8607, 0.8769], ["O", 0.714, 0.0043, 0.9234], ["O", 0.6279, 0.6992, 0.8415], ["O", 0.543, 0.029, 0.6373], ["Al", 0.7263, 0.5457, 0.7356], ["N", 0.3469, 0.2999, 0.687], ["O", 0.46, 0.2021, 0.9165], ["O", 0.5368, 0.0617, 0.9593], ["N", 0.1959, 0.3249, 0.6361], ["O", 0.2573, 0.6104, 0.6298], ["O", 0.8453, 0.2084, 0.7116], ["Al", 0.069, 0.3584, 0.85], ["O", 0.3289, 0.7524, 0.7215], ["O", 0.6518, 0.7816, 0.9618], ["N", 0.1213, 0.9597, 0.6829], ["Al", 0.0279, 0.6963, 0.8905], ["O", 0.4502, 0.1316, 0.8464], ["O", 0.9737, 0.2283, 0.8258], ["O", 0.6214, 0.9256, 0.6937], ["O", 0.7109, 0.312, 0.8659], ["Al", 0.6227, 0.8201, 0.9243], ["Al", 0.4579, 0.3303, 0.9417], ["O", 0.9725, 0.3525, 0.8809], ["O", 0.695, 0.8765, 0.6347], ["O", 0.4444, 0.7636, 0.8203], ["Al", 0.5813, 0.3191, 0.8486], ["Al", 0.5888, 0.9121, 0.6561], ["O", 0.9798, 0.5215, 0.9616], ["Al", 0.8086, 0.8725, 0.7684], ["O", 0.1861, 0.3399, 0.8726], ["O", 0.8496, 0.4328, 0.6795], ["Al", 0.3197, 0.5701, 0.806], ["Si", 0.1851, 0.8462, 0.696], ["O", 0.1254, 0.2048, 0.7271], ["O", 0.3512, 0.1737, 0.9625], ["Al", 0.1414, 0.5907, 0.9433], ["Al", 0.3273, 0.3171, 0.8823], ["O", 0.3215, 0.1358, 0.7298], ["Al", 0.0344, 0.2914, 0.7139], ["N", 0.8007, 0.6099, 0.6397]]}, "structure_after_r2scan": {"lattice_angstrom": [[9.567, 5.524, 0.0], [-9.567, 5.524, 0.0], [0.0, 0.0, 47.135]], "sites_fractional": [["Ga", 0.9981, 0.496, 0.5916], ["Ga", 0.1694, 0.8352, 0.5906], ["Ga", 0.0028, 0.9951, 0.5949], ["Ga", 0.1734, 0.3325, 0.5967], ["Ga", 0.3264, 0.6586, 0.5929], ["Ga", 0.3399, 0.166, 0.5953], ["Ga", 0.5052, 0.5074, 0.5994], ["Ga", 0.6721, 0.838, 0.5969], ["Ga", 0.5053, 0.9987, 0.5965], ["Ga", 0.6685, 0.3307, 0.5931], ["Ga", 0.8286, 0.6582, 0.5996], ["Ga", 0.8454, 0.1691, 0.5968], ["N", 0.1641, 0.6652, 0.5796], ["N", 0.342, 0.0016, 0.5808], ["N", 0.1705, 0.1628, 0.5817], ["N", 0.3382, 0.4981, 0.5814], ["N", 0.4981, 0.8297, 0.583], ["N", 0.504, 0.3379, 0.5826], ["N", 0.6702, 0.6696, 0.5835], ["N", 0.8396, 0.002, 0.5819], ["N", 0.6733, 0.1639, 0.5825], ["N", 0.8315, 0.4979, 0.5807], ["N", 0.995, 0.8242, 0.5816], ["N", 0.0077, 0.3346, 0.5812], ["Ga", 0.1665, 0.6663, 0.5389], ["Ga", 0.3357, 0.0016, 0.5397], ["Ga", 0.167, 0.1663, 0.5406], ["Ga", 0.3343, 0.4987, 0.5405], ["Ga", 0.5003, 0.8334, 0.5408], ["Ga", 0.5001, 0.3351, 0.5409], ["Ga", 0.6671, 0.6666, 0.5417], ["Ga", 0.8342, 0.0004, 0.5407], ["Ga", 0.668, 0.166, 0.5406], ["Ga", 0.8327, 0.501, 0.5398], ["Ga", 0.9972, 0.8312, 0.5404], ["Ga", 0.0013, 0.3327, 0.5401], ["N", 0.0, 0.5, 0.5266], ["N", 0.1667, 0.8333, 0.5266], ["N", 0.0, 0.0, 0.5266], ["N", 0.1667, 0.3333, 0.5266], ["N", 0.3333, 0.6667, 0.5266], ["N", 0.3333, 0.1667, 0.5266], ["N", 0.5, 0.5, 0.5266], ["N", 0.6667, 0.8333, 0.5266], ["N", 0.5, 0.0, 0.5266], ["N", 0.6667, 0.3333, 0.5266], ["N", 0.8333, 0.6667, 0.5266], ["N", 0.8333, 0.1667, 0.5266], ["Ga", 0.0, 0.5, 0.4851], ["Ga", 0.1667, 0.8333, 0.4851], ["Ga", 0.0, 0.0, 0.4851], ["Ga", 0.1667, 0.3333, 0.4851], ["Ga", 0.3333, 0.6667, 0.4851], ["Ga", 0.3333, 0.1667, 0.4851], ["Ga", 0.5, 0.5, 0.4851], ["Ga", 0.6667, 0.8333, 0.4851], ["Ga", 0.5, 0.0, 0.4851], ["Ga", 0.6667, 0.3333, 0.4851], ["Ga", 0.8333, 0.6667, 0.4851], ["Ga", 0.8333, 0.1667, 0.4851], ["N", 0.1667, 0.6667, 0.4715], ["N", 0.3333, 1.0, 0.4715], ["N", 0.1667, 0.1667, 0.4715], ["N", 0.3333, 0.5, 0.4715], ["N", 0.5, 0.8333, 0.4715], ["N", 0.5, 0.3333, 0.4715], ["N", 0.6667, 0.6667, 0.4715], ["N", 0.8333, 1.0, 0.4715], ["N", 0.6667, 0.1667, 0.4715], ["N", 0.8333, 0.5, 0.4715], ["N", 0.0, 0.8333, 0.4715], ["N", 1.0, 0.3333, 0.4715], ["Ga", 0.1667, 0.6667, 0.43], ["Ga", 0.3333, 1.0, 0.43], ["Ga", 0.1667, 0.1667, 0.43], ["Ga", 0.3333, 0.5, 0.43], ["Ga", 0.5, 0.8333, 0.43], ["Ga", 0.5, 0.3333, 0.43], ["Ga", 0.6667, 0.6667, 0.43], ["Ga", 0.8333, 1.0, 0.43], ["Ga", 0.6667, 0.1667, 0.43], ["Ga", 0.8333, 0.5, 0.43], ["Ga", 0.0, 0.8333, 0.43], ["Ga", 1.0, 0.3333, 0.43], ["N", 0.0, 0.5, 0.4164], ["N", 0.1667, 0.8333, 0.4164], ["N", 0.0, 0.0, 0.4164], ["N", 0.1667, 0.3333, 0.4164], ["N", 0.3333, 0.6667, 0.4164], ["N", 0.3333, 0.1667, 0.4164], ["N", 0.5, 0.5, 0.4164], ["N", 0.6667, 0.8333, 0.4164], ["N", 0.5, 0.0, 0.4164], ["N", 0.6667, 0.3333, 0.4164], ["N", 0.8333, 0.6667, 0.4164], ["N", 0.8333, 0.1667, 0.4164], ["Ga", 0.0, 0.5, 0.3749], ["Ga", 0.1667, 0.8333, 0.3749], ["Ga", 0.0, 0.0, 0.3749], ["Ga", 0.1667, 0.3333, 0.3749], ["Ga", 0.3333, 0.6667, 0.3749], ["Ga", 0.3333, 0.1667, 0.3749], ["Ga", 0.5, 0.5, 0.3749], ["Ga", 0.6667, 0.8333, 0.3749], ["Ga", 0.5, 0.0, 0.3749], ["Ga", 0.6667, 0.3333, 0.3749], ["Ga", 0.8333, 0.6667, 0.3749], ["Ga", 0.8333, 0.1667, 0.3749], ["N", 0.1667, 0.6667, 0.3613], ["N", 0.3333, 1.0, 0.3613], ["N", 0.1667, 0.1667, 0.3613], ["N", 0.3333, 0.5, 0.3613], ["N", 0.5, 0.8333, 0.3613], ["N", 0.5, 0.3333, 0.3613], ["N", 0.6667, 0.6667, 0.3613], ["N", 0.8333, 1.0, 0.3613], ["N", 0.6667, 0.1667, 0.3613], ["N", 0.8333, 0.5, 0.3613], ["N", 0.0, 0.8333, 0.3613], ["N", 1.0, 0.3333, 0.3613], ["H", 0.3333, 1.0, 0.3396], ["H", 0.1667, 0.1667, 0.3396], ["H", 0.3333, 0.5, 0.3396], ["H", 0.5, 0.8333, 0.3396], ["H", 0.6667, 0.6667, 0.3396], ["H", 0.6667, 0.1667, 0.3396], ["H", 0.8333, 0.5, 0.3396], ["H", 0.0, 0.8333, 0.3396], ["H", 1.0, 0.3333, 0.3396], ["Ga", 0.9951, 0.5034, 0.001], ["Ga", 0.1771, 0.8443, 0.997], ["Ga", 0.9874, 0.9889, 0.9971], ["Ga", 0.1666, 0.3351, 0.0063], ["Ga", 0.3266, 0.666, 0.0006], ["Ga", 0.3303, 0.1666, 0.0007], ["Ga", 0.4958, 0.5012, 0.9997], ["Ga", 0.6624, 0.8305, 0.0003], ["Ga", 0.5002, 0.0076, 0.9983], ["Ga", 0.6556, 0.3375, 0.9988], ["Ga", 0.8335, 0.6652, 0.001], ["Ga", 0.8302, 0.1657, 0.002], ["N", 0.1625, 0.6704, 0.0133], ["N", 0.3376, 0.0059, 0.0146], ["N", 0.1571, 0.1612, 0.0121], ["N", 0.3321, 0.5027, 0.0152], ["N", 0.4965, 0.8361, 0.0117], ["N", 0.4933, 0.3355, 0.0144], ["N", 0.665, 0.665, 0.0138], ["N", 0.8274, 0.9974, 0.0144], ["N", 0.6657, 0.174, 0.013], ["N", 0.827, 0.4972, 0.0138], ["N", 0.0034, 0.8329, 0.0125], ["N", 0.9989, 0.3366, 0.0135], ["Ga", 0.1662, 0.6684, 0.0547], ["Ga", 0.334, 0.0, 0.0551], ["Ga", 0.1652, 0.1637, 0.0551], ["Ga", 0.3351, 0.5018, 0.0563], ["Ga", 0.5, 0.8347, 0.0544], ["Ga", 0.4996, 0.3337, 0.0552], ["Ga", 0.6665, 0.6663, 0.0551], ["Ga", 0.8329, 0.999, 0.0552], ["Ga", 0.6654, 0.1677, 0.0546], ["Ga", 0.8316, 0.4993, 0.0552], ["Ga", 0.0016, 0.8336, 0.0542], ["Ga", 0.9987, 0.334, 0.0559], ["N", 0.0, 0.5, 0.0687], ["N", 0.1667, 0.8333, 0.0687], ["N", 0.0, 0.0, 0.0687], ["N", 0.1667, 0.3333, 0.0687], ["N", 0.3333, 0.6667, 0.0687], ["N", 0.3333, 0.1667, 0.0687], ["N", 0.5, 0.5, 0.0687], ["N", 0.6667, 0.8333, 0.0687], ["N", 0.5, 0.0, 0.0687], ["N", 0.6667, 0.3333, 0.0687], ["N", 0.8333, 0.6667, 0.0687], ["N", 0.8333, 0.1667, 0.0687], ["Ga", 0.0, 0.5, 0.1102], ["Ga", 0.1667, 0.8333, 0.1102], ["Ga", 0.0, 0.0, 0.1102], ["Ga", 0.1667, 0.3333, 0.1102], ["Ga", 0.3333, 0.6667, 0.1102], ["Ga", 0.3333, 0.1667, 0.1102], ["Ga", 0.5, 0.5, 0.1102], ["Ga", 0.6667, 0.8333, 0.1102], ["Ga", 0.5, 0.0, 0.1102], ["Ga", 0.6667, 0.3333, 0.1102], ["Ga", 0.8333, 0.6667, 0.1102], ["Ga", 0.8333, 0.1667, 0.1102], ["N", 0.1667, 0.6667, 0.1238], ["N", 0.3333, 1.0, 0.1238], ["N", 0.1667, 0.1667, 0.1238], ["N", 0.3333, 0.5, 0.1238], ["N", 0.5, 0.8333, 0.1238], ["N", 0.5, 0.3333, 0.1238], ["N", 0.6667, 0.6667, 0.1238], ["N", 0.8333, 1.0, 0.1238], ["N", 0.6667, 0.1667, 0.1238], ["N", 0.8333, 0.5, 0.1238], ["N", 0.0, 0.8333, 0.1238], ["N", 1.0, 0.3333, 0.1238], ["Ga", 0.1667, 0.6667, 0.1653], ["Ga", 0.3333, 1.0, 0.1653], ["Ga", 0.1667, 0.1667, 0.1653], ["Ga", 0.3333, 0.5, 0.1653], ["Ga", 0.5, 0.8333, 0.1653], ["Ga", 0.5, 0.3333, 0.1653], ["Ga", 0.6667, 0.6667, 0.1653], ["Ga", 0.8333, 1.0, 0.1653], ["Ga", 0.6667, 0.1667, 0.1653], ["Ga", 0.8333, 0.5, 0.1653], ["Ga", 0.0, 0.8333, 0.1653], ["Ga", 1.0, 0.3333, 0.1653], ["N", 0.0, 0.5, 0.1789], ["N", 0.1667, 0.8333, 0.1789], ["N", 0.0, 0.0, 0.1789], ["N", 0.1667, 0.3333, 0.1789], ["N", 0.3333, 0.6667, 0.1789], ["N", 0.3333, 0.1667, 0.1789], ["N", 0.5, 0.5, 0.1789], ["N", 0.6667, 0.8333, 0.1789], ["N", 0.5, 0.0, 0.1789], ["N", 0.6667, 0.3333, 0.1789], ["N", 0.8333, 0.6667, 0.1789], ["N", 0.8333, 0.1667, 0.1789], ["Ga", 0.0, 0.5, 0.2204], ["Ga", 0.1667, 0.8333, 0.2204], ["Ga", 0.0, 0.0, 0.2204], ["Ga", 0.1667, 0.3333, 0.2204], ["Ga", 0.3333, 0.6667, 0.2204], ["Ga", 0.3333, 0.1667, 0.2204], ["Ga", 0.5, 0.5, 0.2204], ["Ga", 0.6667, 0.8333, 0.2204], ["Ga", 0.5, 0.0, 0.2204], ["Ga", 0.6667, 0.3333, 0.2204], ["Ga", 0.8333, 0.6667, 0.2204], ["Ga", 0.8333, 0.1667, 0.2204], ["N", 0.1667, 0.6667, 0.234], ["N", 0.3333, 1.0, 0.234], ["N", 0.1667, 0.1667, 0.234], ["N", 0.3333, 0.5, 0.234], ["N", 0.5, 0.8333, 0.234], ["N", 0.5, 0.3333, 0.234], ["N", 0.6667, 0.6667, 0.234], ["N", 0.8333, 1.0, 0.234], ["N", 0.6667, 0.1667, 0.234], ["N", 0.8333, 0.5, 0.234], ["N", 0.0, 0.8333, 0.234], ["N", 1.0, 0.3333, 0.234], ["H", 0.3333, 1.0, 0.2556], ["H", 0.1667, 0.1667, 0.2556], ["H", 0.3333, 0.5, 0.2556], ["H", 0.5, 0.8333, 0.2556], ["H", 0.6667, 0.6667, 0.2556], ["H", 0.6667, 0.1667, 0.2556], ["H", 0.8333, 0.5, 0.2556], ["H", 0.0, 0.8333, 0.2556], ["H", 1.0, 0.3333, 0.2556], ["Al", 0.8096, 0.4744, 0.9423], ["O", 0.3704, 0.4125, 0.7404], ["N", 0.1644, 0.0262, 0.8255], ["O", 0.2919, 0.7132, 0.8681], ["O", 0.7842, 0.7953, 0.6806], ["Al", 0.0801, 0.3189, 0.9031], ["N", 0.3017, 0.667, 0.7758], ["O", 0.0295, 0.9683, 0.6329], ["N", 0.477, 0.3925, 0.8636], ["O", 0.9257, 0.3043, 0.7715], ["Si", 0.102, 0.9962, 0.8599], ["Al", 0.0007, 0.7594, 0.7556], ["Al", 0.4374, 0.0889, 0.7139], ["O", 0.69, 0.9524, 0.8327], ["O", 0.6322, 0.7713, 0.7868], ["N", 0.487, 0.5108, 0.6405], ["O", 0.3393, 0.9542, 0.6895], ["O", 0.614, 0.4197, 0.8178], ["Al", 0.8323, 0.3829, 0.8896], ["O", 0.2381, 0.1163, 0.8801], ["Al", 0.372, 0.0359, 0.9418], ["N", 0.056, 0.4614, 0.7283], ["O", 0.1666, 0.5084, 0.8313], ["O", 0.4382, 0.7101, 0.9178], ["O", 0.8988, 0.2012, 0.6343], ["O", 0.5668, 0.2108, 0.687], ["O", 0.3643, 0.5393, 0.6921], ["Al", 0.6935, 0.1371, 0.9398], ["O", 0.0551, 0.3655, 0.6787], ["O", 0.082, 0.924, 0.7729], ["Al", 0.6953, 0.0315, 0.722], ["Si", 0.035, 0.2489, 0.6541], ["O", 0.9646, 0.0125, 0.8603], ["O", 0.6413, 0.3801, 0.9602], ["Al", 0.3272, 0.7751, 0.9016], ["N", 0.3582, 0.1563, 0.6361], ["Si", 0.4257, 0.4405, 0.7059], ["N", 0.9059, 0.9979, 0.7961], ["O", 0.3554, 0.3807, 0.9174], ["Si", 0.3352, 0.801, 0.7987], ["O", 0.8211, 0.6528, 0.9603], ["Al", 0.1943, 0.9859, 0.6473], ["O", 0.026, 0.1724, 0.9214], ["O", 0.7739, 0.9433, 0.7377], ["O", 0.7744, 0.3043, 0.9246], ["Al", 0.6649, 0.6109, 0.6642], ["Al", 0.9758, 0.1977, 0.7878], ["Si", 0.6008, 0.7969, 0.8205], ["Al", 0.7215, 0.2785, 0.7097], ["N", 0.7776, 0.4111, 0.7372], ["O", 0.5444, 0.704, 0.7315], ["O", 0.9771, 0.5159, 0.6313], ["Al", 0.3494, 0.5236, 0.9365], ["O", 0.3796, 0.9539, 0.9056], ["Al", 0.8878, 0.0621, 0.9402], ["O", 0.6006, 0.5115, 0.7635], ["O", 0.8294, 0.155, 0.9635], ["Al", 0.1825, 0.649, 0.7454], ["N", 0.9245, 0.9402, 0.9597], ["O", 0.2823, 0.6099, 0.9638], ["Al", 0.3457, 0.0753, 0.8121], ["N", 0.0139, 0.6075, 0.7672], ["Al", 0.4978, 0.6014, 0.7641], ["N", 0.1064, 0.6795, 0.6792], ["Al", 0.1451, 0.6707, 0.6434], ["Si", 0.8002, 0.7817, 0.9488], ["O", 0.4352, 0.7417, 0.6639], ["Al", 0.5048, 0.3874, 0.7888], ["Si", 0.1662, 0.6498, 0.8457], ["O", 0.2003, 0.7561, 0.82], ["O", 0.1914, 0.8386, 0.63], ["O", 0.3933, 0.9637, 0.7944], ["O", 0.5872, 0.1026, 0.7309], ["Al", 0.9469, 0.9356, 0.6677], ["O", 0.1526, 0.6975, 0.9156], ["Al", 0.1908, 0.1301, 0.7018], ["Al", 0.0209, 0.5034, 0.6926], ["O", 0.0036, 0.1158, 0.6752], ["O", 0.1295, 0.8023, 0.7296], ["N", 0.6116, 0.5378, 0.7019], ["Al", 0.5271, 0.1704, 0.6511], ["Si", 0.0754, 0.0256, 0.7958], ["O", 0.8731, 0.549, 0.9079], ["Al", 0.3916, 0.0959, 0.8838], ["O", 0.1708, 0.4651, 0.9244], ["N", 0.4196, 0.4925, 0.801], ["Al", 0.4418, 0.7309, 0.7034], ["N", 0.8269, 0.7365, 0.7445], ["Al", 0.3486, 0.3154, 0.6498], ["O", 0.0183, 0.5936, 0.861], ["Al", 0.5294, 0.5142, 0.8349], ["Si", 0.8221, 0.4705, 0.6472], ["Al", 0.7211, 0.7682, 0.7171], ["O", 0.3816, 0.2108, 0.7848], ["O", 0.2463, 0.8824, 0.9611], ["O", 0.684, 0.3215, 0.6339], ["O", 0.7465, 0.7677, 0.9165], ["Al", 0.3551, 0.5632, 0.6537], ["O", 0.4476, 0.4736, 0.9619], ["Si", 0.9299, 0.4427, 0.754], ["Al", 0.2659, 0.2295, 0.7534], ["O", 0.1389, 0.1934, 0.7821], ["Al", 0.8689, 0.0315, 0.8334], ["O", 0.0716, 0.8547, 0.8769], ["O", 0.7103, 0.999, 0.9229], ["O", 0.6191, 0.6918, 0.841], ["O", 0.5353, 0.0222, 0.6372], ["Al", 0.7174, 0.5379, 0.7359], ["N", 0.3378, 0.2904, 0.6872], ["O", 0.4538, 0.1957, 0.9163], ["O", 0.5324, 0.0567, 0.9589], ["N", 0.1925, 0.3242, 0.6365], ["O", 0.2503, 0.6039, 0.6295], ["O", 0.8338, 0.1978, 0.7111], ["Al", 0.06, 0.3483, 0.8496], ["O", 0.3131, 0.7403, 0.7204], ["O", 0.6483, 0.7784, 0.9617], ["N", 0.1114, 0.9489, 0.6836], ["Al", 0.022, 0.6918, 0.8907], ["O", 0.4429, 0.1266, 0.8466], ["O", 0.9628, 0.2182, 0.8257], ["O", 0.6089, 0.917, 0.6938], ["O", 0.7049, 0.3107, 0.8658], ["Al", 0.6184, 0.8144, 0.924], ["Al", 0.4515, 0.3244, 0.9411], ["O", 0.9646, 0.3434, 0.8807], ["O", 0.6886, 0.8751, 0.6344], ["O", 0.4339, 0.755, 0.8201], ["Al", 0.5739, 0.3149, 0.8485], ["Al", 0.5794, 0.9036, 0.6564], ["O", 0.9742, 0.5135, 0.9614], ["Al", 0.7984, 0.8631, 0.7682], ["O", 0.1777, 0.3304, 0.8721], ["O", 0.84, 0.4235, 0.6793], ["Al", 0.3088, 0.5643, 0.8053], ["Si", 0.1755, 0.8346, 0.697], ["O", 0.1139, 0.1973, 0.7271], ["O", 0.3479, 0.1698, 0.9623], ["Al", 0.135, 0.5827, 0.9428], ["Al", 0.3199, 0.3104, 0.882], ["O", 0.3091, 0.1252, 0.7299], ["Al", 0.0233, 0.2856, 0.7151], ["N", 0.7926, 0.6026, 0.6394]]}, "definitions": "The barrier for holes is the channel's valence edge less the insulator's, and that for electrons is the insulator's conduction edge less the channel's. By our own rule, the glass's valence edge passes over one filled level for every 20 anions, which in oxides usually puts it 0.2 to 0.7 eV under the highest, and with nitrogen can put it further. Its conduction edge passes over up to as many empty levels that are spread over fewer than ten atoms.", "run_times": ["r²SCAN and HSE06 on the channel's crystal (4 atoms): 11 s on 16 vCPUs (Intel Xeon).", "melt, quench and vibrations of the glass with PET-MAD, 6 runs (125 atoms): 2,082 to 2,630 s each on 4 vCPUs (AMD EPYC).", "r²SCAN relaxation of the glass in the DFT code, 6 runs (125 atoms): 127 to 784 s each on 16 vCPUs (Intel Xeon).", "levels of the glass in the DFT code, once with HSE06 and twice with dielectric-dependent PBE0, 6 runs (125 atoms): 215 to 430 s each on 16 vCPUs (Intel Xeon).", "melt and quench of the insulator on the channel with PET-MAD, 10 runs (311 atoms): 1,290 to 1,848 s each on 16 vCPUs (AMD EPYC).", "r²SCAN relaxation of the stack in the DFT code, 10 runs (401 atoms): 410 to 2,162 s each on 16 vCPUs (AMD EPYC, Intel Xeon)."]}